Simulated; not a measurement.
{"formula": "LaNpSn6", "space_group": "P4/mmm", "property": "relaxed structure and formation energy", "method": {"name": "r²SCAN", "program": "dft", "known_error": "On compounds of Pa to Cm in our tests, with or without rVV10, it missed over 50 measured formation enthalpies by 0.07 to 0.08 eV per atom and 147 volumes by 2.2% on average."}, "notes": ["A learned potential took the relaxation's first steps, and DFT finished it. No distortion of lower symmetry was looked for, except any that an order of spins or orbitals brings, so the crystal may be unstable against one.", "The values with spin–orbit coupling rest on a further run, with no atom moved and the spins started along c. All the others leave it out. With Pa to Cm we haven't tested the coupling's effect on the formation energy against measurement, and it can differ much between functionals and between programs.", "The hull is built from a list of measured and predicted phases of these elements, in the same method. Most of those were relaxed by a learned potential and then loosely by DFT, which in a few left the potential's cell as it was.", "In our tests the cohesive energies of Th to Cm missed by up to 1 eV per atom.", "The states at the Fermi level are averaged over about 0.1 eV.", "A label such as Sn1 counts that element's sites, in the structure's order.", "The formation energy is relative to double hcp La, α-Np and grey Sn.", "Our list of phases has no other structure of this formula, so none was compared.", "r²SCAN puts grey tin, the reference for Sn, about 0.1 eV per atom too far below white tin, the metal (against the real difference in Mehl et al., arXiv:2010.07168). So a metal's formation energy can be about 0.1 eV too high for each Sn atom, as our fit to measured intermetallics also finds, with a wide scatter. That changes its energy above the hull only where elemental Sn is a competing phase.", "A partly filled 5f shell has several states in r²SCAN, and a calculation can end in one that is up to 0.1 eV per atom above the lowest, with another gap and another ranking of the magnetic orders. In our tests, r²SCAN's volumes for metals with moments on uranium, plutonium or americium ran from 6% too small to 15% too large.", "The moments on neptunium are the spins alone, without the orbital moment, which opposes the spin and is usually as large or larger. The real moments on neptunium, and their order, may be quite different, and in many such metals they vanish.", "Neptunium has no stable isotope, so this crystal is radioactive.", "DFT can miss strong correlation in the 5f bands of neptunium, so the real states at the Fermi level may be quite different.", "r²SCAN can give a metal moments that are too large, or that the real one lacks, and can choose the wrong order."], "structure": {"cell": {"a": 4.761, "c": 9.443}, "sites": [["La", "1a", 0, 0, 0], ["Np", "1b", 0, 0, 0.5], ["Sn", "1c", 0.5, 0.5, 0], ["Sn", "1d", 0.5, 0.5, 0.5], ["Sn", "4i", 0, 0.5, 0.2561]], "relaxed_in": "r²SCAN", "before_relaxation": {"source": "a calculated one from the Open Quantum Materials Database", "space_group": "P4/mmm", "cell": {"a": 4.745, "c": 9.425}, "sites": [["La", "1a", 0, 0, 0], ["Np", "1b", 0, 0, 0.5], ["Sn", "1c", 0.5, 0.5, 0], ["Sn", "1d", 0.5, 0.5, 0.5], ["Sn", "4i", 0, 0.5, 0.2583]]}}, "values": {"formation_energy_eV_per_atom": -0.465, "energy_above_hull_meV_per_atom": 0, "cohesive_energy_eV_per_atom": 3.95, "band_gap_eV": 0.0, "states_at_fermi_level_per_eV_per_atom": 0.61, "unenhanced_sommerfeld_coefficient_mJ_per_K2_per_mol_of_atoms": 1.43, "density_g_per_cm3": 8.44, "volume_Å3_per_atom": 26.75, "magnetic_order": "antiferromagnetic", "kind_of_order_is_decided_in_this_method": true, "net_moment_μB_per_formula_unit": 0.0, "formation_energy_with_spin_orbit_eV_per_atom": -0.446, "band_gap_with_spin_orbit_eV": 0.0, "states_at_fermi_level_with_spin_orbit_per_eV_per_atom": 0.62, "dimensions_of_bonding": 3, "is_polar": false, "nearest_neighbours_Å": {"Np–Sn": 3.31, "Sn–Sn": 3.31, "La–Sn": 3.37}, "neighbours": {"La": "12 Sn (4 at 3.37 and 8 at 3.39 Å) [cuboctahedron]", "Np": "12 Sn (8 at 3.31 and 4 at 3.37 Å) [cuboctahedron]", "Sn1": "4 La at 3.37 Å and 8 Sn at 3.39 Å [cuboctahedron]", "Sn2": "8 Sn at 3.31 Å and 4 Np at 3.37 Å", "Sn3": "2 Np at 3.31 Å, 8 Sn (2 at 3.31, 4 at 3.37 and 2 at 3.39 Å) and 2 La at 3.39 Å [cuboctahedron]"}, "lowest_mixture_of_other_formulas": [{"formula": "La2Sn5", "space_group": "Cmmm", "share_of_atoms": 0.438, "formation_energy_eV_per_atom": -0.641, "structure_is_from": "the Materials Project"}, {"formula": "Np3Sn7", "space_group": "Cmmm", "share_of_atoms": 0.417, "formation_energy_eV_per_atom": -0.411, "structure_is_by_analogy": true}, {"formula": "Sn", "share_of_atoms": 0.146}], "energy_above_that_mixture_meV_per_atom": -13}, "notes_on_the_results": {"notes": ["The relaxed crystal is itself among the listed phases, one from OQMD."]}, "run_times": {"relaxation_and_ground_state": ["The learned potential PET-OMat, first guess at the structure, which DFT may not use (8 atoms): 9 s on 4 vCPUs (AMD EPYC).", "r²SCAN single point, 8 runs (spin-polarised): from 36 s (8 atoms, 144 k-points, light settings) to 2.7 min (8 atoms, 432 k-points) on 4 vCPUs (Intel Xeon), summing to 9.6 min.", "r²SCAN single point, 10 runs (spin-polarised): from 34 s (16 atoms, 72 k-points, light settings) to 12 min (16 atoms, 224 k-points) on 16 vCPUs, summing to 29 min.", "r²SCAN relaxation, 7 runs (spin-polarised): from 23 s (8 atoms, 192 k-points, 5 steps) to 13 min (16 atoms, 90 k-points, 4 steps) on 16 vCPUs, summing to 41 min.", "r²SCAN relaxation (16 atoms, 224 k-points, spin-polarised, 5 steps): 13 min on 32 vCPUs (Intel Xeon).", "r²SCAN single point with band energies (32 atoms, 108 k-points, bands at 80 k-points, spin-polarised): 10 min on 16 vCPUs (Intel Xeon).", "r²SCAN single point with density of states (32 atoms, 45 k-points, 360-point k-mesh for the density of states, spin-polarised): 4.0 min on 16 vCPUs (Intel Xeon).", "r²SCAN+SOC single point with density of states (32 atoms, 45 k-points, 360-point k-mesh for the density of states): 1.9 h on 16 vCPUs (Intel Xeon).", "Together these used 61 vCPU-hours."]}}